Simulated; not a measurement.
{"formula": "SrF2", "space_group": "Fm-3m", "property": "sound speeds, the Debye temperature, and rough estimates of the thermal conductivity", "method": {"name": "Christoffel's equation for sound, starting from the crystal as relaxed in revPBE+D3", "program": "dft", "run_in": "revPBE+D3", "by_quantity": ["Debye temperature, longitudinal speed of sound, transverse speed of sound: revPBE+D3, from the elastic constants"], "in_general": "The elastic constants, from strained cells in the ground state's own method, give the speeds and the Debye temperature. Cahill's model gives the conductivity of a glass, and Slack's formula a rough one for the crystal, with no scattering calculated and the anharmonicity guessed from Poisson's ratio. In our test on 51 measured crystals, with r²SCAN's elastic constants, Slack's was typically off by a factor of 2.6, either way. The ground state's own program gives the stresses. Our own scripts fit the elastic constants to them, and apply the published formulas."}, "values": {"longitudinal_sound_speed_of_a_polycrystal_in_km/s": 4.99, "shear_sound_speed_of_a_polycrystal_in_km/s": 2.72, "Debye_mean_of_the_sound_speeds_in_km/s": 3.03, "highest_sound_speed_in_any_direction_in_km/s": 5.21, "lowest_sound_speed_in_any_direction_in_km/s": 2.54, "acoustic_impedance_of_a_polycrystal_in_MRayl": 20.7, "Debye_temperature_from_the_elastic_constants_in_K": 352, "least_lattice_thermal_conductivity_at_300_K_by_Cahill's_model_in_W/(m_K)": 0.81, "lattice_thermal_conductivity_at_300_K_by_Slack's_formula_in_W/(m_K)": 8.2}, "structure": {"cell": {"a": 5.859}, "sites": [["Sr", "4a", 0, 0, 0], ["F", "8c", 0.25, 0.25, 0.25]], "relaxed_in": "revPBE+D3", "starting_structure": "a measured one from the Crystallography Open Database"}, "notes_on_the_results": {"notes": ["Sound, from the elastic constants by the DFT code's revPBE+D3: in a polycrystal 4.99 km/s lengthwise and 2.72 in shear, from a bulk modulus of 62.1 GPa, a shear modulus of 30.8 GPa and a density of 4.15 g/cm³. Its acoustic impedance is 20.7 MRayl.", "The three waves' speeds in km/s are 5.21, 2.54 and 2.54 along a. Over all directions they range from 2.54 to 5.21.", "Debye temperature: 352 K, from a mean speed of 3.03 km/s, which is over the single crystal's directions and weights the slowest waves most.", "Cahill's model gives 0.81 W/(m K) at 300 K for the conductivity that its lattice would have as a glass, which is roughly the least that it could have.", "Slack's formula gives 8.2 W/(m K) at 300 K, for 3 atoms in the primitive cell and a Grüneisen parameter of 1.70, which is only guessed from Poisson's ratio, 0.29. No scattering of phonons was calculated."]}, "run_times": {"this_calculation": ["revPBE+D3 relaxation in a fixed cell for the elastic constants, 2 runs (3 atoms, 7×7×7 k-mesh, 3 steps): 3 s each on 4 vCPUs (Intel Xeon)."]}}